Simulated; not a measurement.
{"formula": "MgAl2Si6O16", "space_group": "P1", "property": "Bader charges", "method": {"name": "r²SCAN, with Bader's analysis of the density", "program": "our DFT code", "known_error": "In our tests on over 100 crystals, our DFT code's and VASP's mean charges of an element differed by 0.01 e in the median, and by about 0.3 e at most, in perchlorates, where our DFT code's match a calculation with all the electrons."}, "notes": ["A Bader charge is not an oxidation state: in a salt it's usually smaller, and in an alloy it also counts how the atoms share the space.", "Our own script averages the atoms' charges, and gives any maximum of the density on a bond between two like atoms of a non-metal or metalloid to those atoms.", "The remaining notes are on the crystal's structure and ground state.", "The gap in r²SCAN is typically 20 to 30% too narrow, by our tests."], "values": {"mean_charges_e": {"Mg": 1.77, "Al": 2.59, "Si": 3.35, "O": -1.69}, "mean_basin_volumes_Å3": {"Mg": 5.6, "Al": 3.5, "Si": 2.8, "O": 19.1}}, "structure": {"cell": {"a": 4.938, "b": 8.105, "c": 8.615, "alpha": 88.46, "beta": 90.37, "gamma": 84.15}, "sites": [["Mg", "1a", -0.0022, 0.0064, -0.0038], ["Al", "1a", 0.5659, 0.7552, 0.1169], ["Al", "1a", 0.7943, 0.9674, 0.6082], ["Si", "1a", 0.0774, 0.8713, 0.2996], ["Si", "1a", 0.1069, 0.2568, 0.2127], ["Si", "1a", 0.3033, 0.8359, 0.7837], ["Si", "1a", 0.4115, 0.4625, 0.7011], ["Si", "1a", 0.6091, 0.3792, 0.0267], ["Si", "1a", 0.8973, 0.3488, 0.5284], ["O", "1a", -0.0097, 0.9289, 0.7834], ["O", "1a", 0.1684, 0.0619, 0.2572], ["O", "1a", 0.1714, 0.3728, 0.6245], ["O", "1a", 0.2929, 0.6386, 0.7683], ["O", "1a", 0.3408, 0.7477, 0.2673], ["O", "1a", 0.3783, 0.3225, 0.1442], ["O", "1a", 0.386, 0.8776, 0.9641], ["O", "1a", 0.4768, 0.9158, 0.6549], ["O", "1a", 0.525, 0.3442, 0.8501], ["O", "1a", 0.6822, 0.5613, 0.052], ["O", "1a", 0.6556, 0.4873, 0.5808], ["O", "1a", 0.7961, 0.1724, 0.5565], ["O", "1a", 0.8507, 0.8641, 0.1561], ["O", "1a", 0.8886, 0.2467, 0.0629], ["O", "1a", 0.948, 0.8489, 0.4642], ["O", "1a", 0.9689, 0.3726, 0.3434]], "relaxed_in": "r²SCAN", "starting_structure": "a calculated one from the Alexandria database"}, "ground_state": {"method": "r²SCAN", "program": "our DFT code", "energy_above_hull_meV_per_atom": 70, "magnetic_order": "none"}, "notes_on_the_results": {"notes": ["The basins leave out 2% of the cell, where the density is under 0.001 electrons per bohr³."]}, "run_times": {"this_property": ["Our DFT code, r²SCAN single point with Bader charges (25 atoms, 128 k-points): 20 s on 16 vCPUs (AMD EPYC)."]}}